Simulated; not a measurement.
{"formula": "Y5Sc3S8", "space_group": "R-3m", "property": "Bader charges", "method": {"name": "r²SCAN, with Bader's analysis of the density", "program": "our DFT code", "known_error": "In our tests on over 100 crystals, our DFT code's and VASP's mean charges of an element differed by 0.01 e in the median, and by about 0.3 e at most, in perchlorates, where our DFT code's match a calculation with all the electrons."}, "notes": ["A Bader charge is not an oxidation state: in a salt it's usually smaller, and in an alloy it also counts how the atoms share the space.", "Our own script averages the atoms' charges, and gives any maximum of the density on a bond between two like atoms of a non-metal or metalloid to those atoms.", "Electrons between the atoms, as in an electride, count as an atom's unless the density has a maximum there."], "values": {"mean_charges_e": {"Y": 1.73, "Sc": 1.62, "S": -1.69}, "mean_basin_volumes_Å3": {"Y": 15.0, "Sc": 11.2, "S": 26.1}}, "structure": {"cell": {"a": 7.66, "c": 18.738}, "sites": [["Y", "3a", 0, 0, 0], ["Y", "3b", 0, 0, 0.5], ["Y", "9d", 0.5, 0, 0.5], ["Sc", "9e", 0.5, 0, 0], ["S", "6c", 0, 0, 0.2554], ["S", "18h", 0.163, 0.837, 0.587]], "relaxed_in": "r²SCAN", "starting_structure": "a calculated one from the Alexandria database"}, "ground_state": {"method": "r²SCAN", "program": "our DFT code", "energy_above_hull_meV_per_atom": 24, "magnetic_order": "none"}, "run_times": {"this_property": ["Our DFT code, r²SCAN single point with Bader charges (16 atoms, 7×7×7 k-mesh): 15 s on 16 vCPUs (AMD EPYC)."]}}